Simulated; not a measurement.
{"formula": "Ti6AlBi2", "space_group": "P-62m", "property": "plasma frequency and Fermi velocity", "method": {"name": "r²SCAN", "program": "The DFT code and BoltzTraP2 26.3.1", "known_error": "In our tests on 28 metals, its plasma frequencies missed the measured ones by 13% in the median and were mostly too high, most of all in the magnets Fe and FeSn, at 1.7 and 2.6 times the measured."}, "notes": ["BoltzTraP2 interpolated the bands from 273 irreducible k-points. The sums over the Fermi surface are at 300 K, without spin–orbit coupling. The plasma frequency is Drude's, unscreened. All electrons are taken to have one mean free path λ, which isn't calculated. Correlations that make electrons heavier are left out."], "structure": {"cell": {"a": 7.183, "c": 3.864}, "sites": [["Ti", "3f", 0.3845, 0, 0], ["Ti", "3g", 0.7692, 0, 0.5], ["Al", "1a", 0, 0, 0], ["Bi", "2d", "1/3", "2/3", 0.5]], "relaxed_in": "r²SCAN", "starting_structure": "a calculated one from the Open Quantum Materials Database"}, "values": {"plasma_frequency_eV": 1.24, "rms_fermi_velocity_1e5_m_per_s": 2.17, "resistivity_times_mean_free_path_1e-16_ohm_m2": 70.7, "lowest_plasma_frequency_eV": 0.76, "highest_plasma_frequency_eV": 1.85, "resistivity_times_mean_free_path_along_best_axis_1e-16_ohm_m2": 30.0, "resistivity_times_mean_free_path_along_worst_axis_1e-16_ohm_m2": 221}, "ground_state": {"method": "r²SCAN", "program": "dft", "energy_above_hull_meV_per_atom": 35, "magnetic_order": "none"}, "notes_on_the_results": {"notes": ["The plasma frequency is 0.76 eV in the ab plane and 1.85 along c, with a root mean square of 1.24. On their own k-mesh, these sums have 0.24 states per eV and atom at the Fermi level.", "The resistivity times λ is 221 × 10⁻¹⁶ Ω m² in the ab plane and 30.0 along c, with a harmonic mean of 70.7."]}, "run_times": {"this_property": ["r²SCAN single point with band energies, 2 runs (9 atoms, 360 k-points): 22 s (bands at 56 k-points) and 28 s (bands at 108 k-points) on 4 vCPUs (AMD EPYC).", "r²SCAN single point with band energies, 3 runs (9 atoms, 360 k-points): from 14 s (bands at 273 k-points) to 24 s (bands at 320 k-points) on 16 vCPUs (AMD EPYC), summing to 60 s.", "BoltzTraP2, band interpolation and Boltzmann transport, 3 runs (9 atoms, 9 bands): from 3 s (56 irreducible k-points) to 4 s (273 irreducible k-points) on 4 vCPUs (AMD EPYC), summing to 10 s.", "Together these used 20 vCPU-minutes."]}}